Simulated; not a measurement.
{"material": "amorphous Al₂Si₂O₇ on monolayer MoS₂", "family": "amorphous insulators on monolayer channels", "design": {"channel": "MoS2", "host": "Al", "guest": "Si", "share": 0.5, "nitrogen": 0}, "what": "one periodic stack of amorphous Al₂Si₂O₇ and monolayer MoS₂, with two interfaces", "formula": "Al24Mo12H8O88S24Si24", "method": "A stack is periodic, with one perfect trigonal prismatic sheet of 12 formula units between the two faces of a film of the insulator. The film was melted and quenched alone by the learned potential PET-MAD, with every mass set to 25 u, and four hydrogens on each face, which extra anions balance (two H₂O in an oxide). Restraints kept it within 21 Å, the anions apart, and each hydrogen on an anion near its face. That potential, with D3's dispersion, laid the sheet on the film and set the stack's height. Then r²SCAN+rVV10 relaxed its atoms for up to about eight steps at Γ, and r²SCAN at one other k-point lined up the sheet and the film's middle by the potentials at their atoms. The insulator's edges are medians over 6 cells of the glass alone, which PET-MAD quenched and r²SCAN relaxed. They are from PBE0 with 1/ε∞ of exact exchange, in one snapshot of PET-MAD's zero-point and 300 K vibrations. The sheet is cut from the 2H crystal, as r²SCAN+rVV10 relaxes that. Its edges are the free sheet's in HSE06, each moved as spin–orbit coupling moves r²SCAN's. The code is our DFT code, but for the crystal, the spin–orbit shifts and the glass's ε∞, which are VASP's.", "check_against_measurements": {"summary": "This method failed its check, against 20 barriers for holes by photoemission on MoS₂ and WS₂ of one or more layers. A change of insulator was 1.31 eV off (root mean square), where 0.5 was allowed and predicting no change gives 1.28. The values were 1.0 eV off, and the worst, one each of TiO₂ and ZnO, 2.5 eV. Three changes of channel on silica were 0.95 eV off, against 0.57. Six conduction edges by internal photoemission were from 0.4 eV too low to 1.4 eV too high. These figures are from before hydrogen was tethered to the anions in the melt. The channel's gap, which the barrier for electrons subtracts, is unchecked, as are the density, the permittivity and the bonds.", "properties": {}}, "caveats": ["The barriers rest on the dipoles of the film's faces, which the potential and the assumed amount of hydrogen set, and the standard errors leave that out. The potential feels no long-range field, and nothing keeps a film unpolarised. So a stack's barriers are for the film's middle, between faces whose own can differ by 2 eV. An insulator that is grown on a sheet may meet it quite differently, and its screening of the sheet's gap isn't included.", "A stack has a gap if r²SCAN gives it over 0.3 eV at its one k-point. The others are averaged in, and the mean is unsound if they are the majority.", "By our own rule, a cell is partly crystallised if its cations' strongest Bragg peak is over half a perfect crystal's. Glassy ones have 0.15 to 0.4 of it, and some lie between.", "The hybrid's gaps of these glasses can miss those of real films by about 2 eV either way. Silica's is 9.9 eV against a measured 8.9 (Afanas'ev and Stesmans, 2000).", "The quick quench leaves defects in some films, such as molecules of water, or silicon with under four anions."], "against_photoemission": "This very pair wasn't compared. In the check's Al₂O₃ on monolayer MoS₂, the insulator's conduction edge over the channel's valence edge is 0.31 eV above one group's measured value, and the barrier for holes is 0.61 eV below one group's measured value. In the check's Al₂O₃ on multilayer MoS₂, the barrier for holes is within 0.1 eV of the median of 2 series of measurements (whose values span 0.0 eV). In the check's SiO₂ on monolayer MoS₂, the insulator's conduction edge over the channel's valence edge is 1.41 eV above one group's measured value. In the check's SiO₂ on multilayer MoS₂, the insulator's conduction edge over the channel's valence edge is 0.97 eV above one group's measured value. In the check's Al₀.₅₇Hf₀.₄₃O₁.₇₂ on multilayer MoS₂, the barrier for holes is 0.18 eV below one group's measured value. In the check's Al₀.₇₁Hf₀.₂₉O₁.₆₅ on multilayer MoS₂, the barrier for holes is 0.25 eV below one group's measured value. This design may miss by another amount.", "this_stack": {"electron_barrier_ev": 1.932, "hole_barrier_ev": 4.534, "r2scan_gap_at_one_k_point_ev": 2.119}, "mean_of_all_stacks": {"electron_barrier_ev": 2.692, "hole_barrier_ev": 3.774, "percent_with_a_gap": 100.0}, "partly_crystallised": false, "strongest_bragg_peak_of_the_cations": 0.185, "closest_pair_across_without_hydrogen": {"atoms": "S–O", "angstrom": 3.01}, "hydrogens_on_no_anion": 0, "oxygens_with_two_or_more_hydrogens": 1, "silicons_with_under_four_anions": 0, "quench_ps": 14.1, "structure_from_learned_potential": {"lattice_angstrom": [[11.0, 0.0, 0.0], [-5.5, 9.526, 0.0], [0.0, 0.0, 26.978]], "sites_fractional": [["Mo", 0.1661, 0.6527, 0.0497], ["S", 0.8329, 0.3187, 0.9926], ["S", 0.8326, 0.3189, 0.1075], ["Mo", 0.3325, 0.9858, 0.0496], ["S", 0.9992, 0.6527, 0.9924], ["S", 0.9998, 0.6534, 0.1076], ["Mo", 0.1668, 0.1526, 0.0495], ["S", 0.8344, 0.8205, 0.9917], ["S", 0.8314, 0.8182, 0.1067], ["Mo", 0.3321, 0.4843, 0.0487], ["S", 0.0004, 0.1536, 0.9921], ["S", 0.0003, 0.1529, 0.107], ["Mo", 0.4989, 0.8183, 0.0491], ["S", 0.1646, 0.486, 0.992], ["S", 0.167, 0.4862, 0.1069], ["Mo", 0.4984, 0.3182, 0.0493], ["S", 0.1663, 0.9858, 0.992], ["S", 0.1667, 0.9866, 0.1073], ["Mo", 0.6657, 0.6525, 0.0487], ["S", 0.3326, 0.3178, 0.9913], ["S", 0.3332, 0.3197, 0.1069], ["Mo", 0.8334, 0.9862, 0.0494], ["S", 0.499, 0.652, 0.9907], ["S", 0.4984, 0.6505, 0.1058], ["Mo", 0.6656, 0.1524, 0.0496], ["S", 0.3319, 0.8192, 0.9918], ["S", 0.3339, 0.8196, 0.1071], ["Mo", 0.8335, 0.4857, 0.0501], ["S", 0.4988, 0.1518, 0.9918], ["S", 0.4988, 0.1527, 0.1071], ["Mo", 1.0, 0.8199, 0.0498], ["S", 0.6675, 0.4854, 0.9923], ["S", 0.6651, 0.4863, 0.1068], ["Mo", 0.9996, 0.3192, 0.0499], ["S", 0.6665, 0.9863, 0.9917], ["S", 0.6655, 0.9854, 0.1068], ["O", 0.0243, 0.7602, 0.249], ["O", 0.965, 0.7299, 0.8727], ["O", 0.2005, 0.4303, 0.8795], ["O", 0.0283, 0.1744, 0.7604], ["O", 0.5573, 0.406, 0.8788], ["O", 0.1945, 0.4295, 0.3239], ["O", 0.018, 0.9678, 0.4976], ["Si", 0.5699, 0.5756, 0.6364], ["Al", 0.8426, 0.898, 0.4809], ["O", 0.8631, 0.9391, 0.2158], ["Al", 0.3318, 0.3896, 0.48], ["O", 0.6185, 0.9817, 0.693], ["Si", 0.851, 0.7593, 0.8442], ["Si", 0.0368, 0.572, 0.4409], ["Al", 0.7084, 0.4081, 0.4572], ["O", 0.6939, 0.0391, 0.792], ["O", 0.2549, 0.4939, 0.5038], ["O", 0.6867, 0.3792, 0.5273], ["O", 0.3682, 0.7083, 0.4286], ["O", 0.1496, 0.6452, 0.8854], ["Al", 0.4768, 0.8792, 0.4091], ["O", 0.3195, 0.4629, 0.7312], ["Al", 0.7893, 0.2902, 0.5503], ["O", 0.4991, 0.8698, 0.8512], ["O", 0.0589, 0.1461, 0.6651], ["O", 0.7648, 0.7181, 0.4726], ["Si", 0.3801, 0.6546, 0.482], ["O", 0.6171, 0.0039, 0.4435], ["Si", 0.9508, 0.2701, 0.7639], ["O", 0.6214, 0.719, 0.3922], ["O", 0.8273, 0.0537, 0.6159], ["Si", 0.706, 0.9976, 0.5688], ["Al", 0.0149, 0.2197, 0.6103], ["Al", 0.3991, 0.8078, 0.5805], ["O", 0.2735, 0.6488, 0.6845], ["Si", 0.8055, 0.3118, 0.8499], ["O", 0.1227, 0.7302, 0.4163], ["O", 0.9725, 0.344, 0.5713], ["Al", 0.7101, 0.9013, 0.655], ["Si", 0.1616, 0.7701, 0.2755], ["O", 0.8316, 0.2134, 0.3971], ["O", 0.4254, 0.2514, 0.3685], ["O", 0.7597, 0.6154, 0.8047], ["O", 0.5793, 0.8674, 0.6021], ["O", 0.4908, 0.5092, 0.334], ["O", 0.5953, 0.476, 0.4244], ["O", 0.5566, 0.462, 0.681], ["Si", 0.2681, 0.5516, 0.6397], ["Al", 0.1557, 0.3057, 0.7078], ["O", 0.8116, 0.2652, 0.4877], ["O", 0.5011, 0.3757, 0.7824], ["Al", 0.1606, 0.3869, 0.3848], ["O", 0.7335, 0.3066, 0.6395], ["Si", 0.2256, 0.5424, 0.2828], ["O", 0.3735, 0.9651, 0.3991], ["O", 0.7961, 0.9307, 0.7218], ["O", 0.4588, 0.5991, 0.8376], ["O", 0.4162, 0.5567, 0.628], ["O", 0.1929, 0.2069, 0.4757], ["O", 0.2985, 0.8361, 0.2398], ["O", 0.871, 0.5165, 0.4343], ["Si", 0.5812, 0.0331, 0.8342], ["O", 0.8097, 0.5143, 0.7202], ["O", 0.6163, 0.2368, 0.4294], ["Si", 0.8245, 0.5248, 0.7782], ["O", 0.0757, 0.9622, 0.7202], ["Al", 0.4257, 0.3895, 0.7292], ["Si", 0.6374, 0.0079, 0.3173], ["Si", 0.5478, 0.3652, 0.5575], ["O", 0.6006, 0.9556, 0.2597], ["Si", 0.4568, 0.4059, 0.3787], ["O", 0.2398, 0.6202, 0.5898], ["O", 0.9242, 0.2912, 0.8214], ["Al", 0.1162, 0.4975, 0.5411], ["Al", 0.0812, 0.079, 0.4273], ["O", 0.0659, 0.5833, 0.501], ["O", 0.5473, 0.7808, 0.7651], ["Si", 0.4471, 0.7289, 0.8159], ["Si", 0.6284, 0.6402, 0.4398], ["O", 0.8324, 0.223, 0.7231], ["O", 0.44, 0.3578, 0.5173], ["O", 0.1041, 0.1806, 0.5664], ["Al", 0.5492, 0.248, 0.7814], ["O", 0.3295, 0.4073, 0.4127], ["O", 0.2915, 0.6719, 0.795], ["O", 0.6135, 0.5079, 0.5913], ["O", 0.3934, 0.6686, 0.2866], ["Al", 0.4356, 0.8033, 0.2381], ["O", 0.6766, 0.7593, 0.2857], ["Si", 0.6611, 0.9341, 0.7462], ["Al", 0.6793, 0.3948, 0.6807], ["O", 0.193, 0.8563, 0.3273], ["Al", 0.8896, 0.1042, 0.3771], ["Al", 0.5362, 0.6901, 0.3322], ["O", 0.7161, 0.7196, 0.8767], ["Al", 0.9578, 0.9851, 0.7558], ["O", 0.4928, 0.5971, 0.4777], ["Si", 0.1414, 0.1017, 0.5252], ["O", 0.8798, 0.4491, 0.8845], ["O", 0.759, 0.9471, 0.5237], ["O", 0.6673, 0.1172, 0.5638], ["O", 0.2795, 0.2299, 0.7083], ["O", 0.4838, 0.0867, 0.8096], ["O", 0.919, 0.8986, 0.8117], ["Al", 0.2441, 0.5719, 0.7429], ["O", 0.4745, 0.2271, 0.5933], ["Al", 0.6877, 0.1725, 0.6855], ["O", 0.9792, 0.5814, 0.8015], ["O", 0.8894, 0.9902, 0.4242], ["Si", 0.7246, 0.1706, 0.4414], ["O", 0.1246, 0.6107, 0.289], ["O", 0.6877, 0.1617, 0.8721], ["O", 0.1468, 0.9826, 0.4018], ["Si", 0.3386, 0.0663, 0.5915], ["Al", 0.4955, 0.1452, 0.3785], ["Al", 0.5893, 0.5561, 0.8484], ["O", 0.1488, 0.3862, 0.6462], ["O", 0.6839, 0.7314, 0.651], ["O", 0.5897, 0.1177, 0.3333], ["O", 0.2135, 0.4889, 0.2254], ["Al", 0.6902, 0.8648, 0.2315], ["O", 0.5343, 0.862, 0.3493], ["O", 0.5826, 0.2339, 0.7172], ["Si", 0.1977, 0.8764, 0.3868], ["O", 0.0751, 0.2018, 0.3842], ["O", 0.2558, 0.059, 0.5414], ["O", 0.0805, 0.4125, 0.7411], ["O", 0.418, 0.7766, 0.5201], ["O", 0.7965, 0.0409, 0.323], ["Si", 0.1624, 0.0827, 0.6807], ["O", 0.5387, 0.776, 0.1962], ["O", 0.0929, 0.4739, 0.4174], ["O", 0.3711, 0.9416, 0.5953], ["Si", 0.0014, 0.6062, 0.8627], ["O", 0.7322, 0.3583, 0.8034], ["O", 0.2351, 0.0449, 0.6377], ["H", 0.1265, 0.4622, 0.2088], ["H", 0.7649, 0.7727, 0.2976], ["H", 0.9052, 0.0033, 0.1888], ["H", 0.0226, 0.8434, 0.2391], ["H", 0.2905, 0.4698, 0.8623], ["H", 0.1732, 0.5693, 0.8839], ["H", 0.5918, 0.4169, 0.9122], ["H", 0.1323, 0.3542, 0.8595]]}, "structure_after_r2scan": {"lattice_angstrom": [[11.0, 0.0, 0.0], [-5.5, 9.526, 0.0], [0.0, 0.0, 26.978]], "sites_fractional": [["Mo", 0.1763, 0.6132, 0.0484], ["S", 0.8432, 0.28, 0.9901], ["S", 0.8425, 0.2786, 0.1061], ["Mo", 0.3427, 0.9457, 0.0483], ["S", 0.0093, 0.6134, 0.9911], ["S", 0.0097, 0.6127, 0.1067], ["Mo", 0.1764, 0.1126, 0.0482], ["S", 0.8436, 0.7793, 0.9905], ["S", 0.8416, 0.7791, 0.1061], ["Mo", 0.3429, 0.446, 0.0478], ["S", 0.0099, 0.1129, 0.99], ["S", 0.0092, 0.1126, 0.1057], ["Mo", 0.5095, 0.7791, 0.048], ["S", 0.1758, 0.4469, 0.9904], ["S", 0.176, 0.4456, 0.1058], ["Mo", 0.5088, 0.2787, 0.0483], ["S", 0.1756, 0.9452, 0.9905], ["S", 0.1765, 0.9464, 0.1065], ["Mo", 0.6756, 0.6129, 0.048], ["S", 0.3425, 0.2788, 0.9901], ["S", 0.3428, 0.2796, 0.1061], ["Mo", 0.8426, 0.9459, 0.0478], ["S", 0.5092, 0.6126, 0.9897], ["S", 0.5088, 0.6123, 0.1058], ["Mo", 0.6761, 0.1128, 0.0477], ["S", 0.3426, 0.7792, 0.9903], ["S", 0.3438, 0.7794, 0.1062], ["Mo", 0.8433, 0.446, 0.0486], ["S", 0.5085, 0.1121, 0.9901], ["S", 0.5098, 0.1123, 0.1061], ["Mo", 0.0093, 0.7795, 0.0488], ["S", 0.6767, 0.4458, 0.9911], ["S", 0.6756, 0.446, 0.1061], ["Mo", 0.0092, 0.2795, 0.048], ["S", 0.676, 0.9459, 0.9897], ["S", 0.6764, 0.9466, 0.1053], ["O", 0.0246, 0.7645, 0.2479], ["O", 0.9672, 0.7439, 0.8717], ["O", 0.1953, 0.4367, 0.8713], ["O", 0.0246, 0.1891, 0.7596], ["O", 0.5549, 0.4263, 0.8803], ["O", 0.1946, 0.4388, 0.3237], ["O", 0.005, 0.962, 0.5137], ["Si", 0.5637, 0.5891, 0.6373], ["Al", 0.8464, 0.9045, 0.4844], ["O", 0.8615, 0.9384, 0.2159], ["Al", 0.3204, 0.3923, 0.4815], ["O", 0.6184, 0.9957, 0.691], ["Si", 0.8542, 0.7764, 0.8445], ["Si", 0.034, 0.5807, 0.44], ["Al", 0.7158, 0.407, 0.4621], ["O", 0.6945, 0.053, 0.7907], ["O", 0.2488, 0.5009, 0.5045], ["O", 0.6786, 0.3939, 0.5314], ["O", 0.3653, 0.7135, 0.4286], ["O", 0.1454, 0.6493, 0.8819], ["Al", 0.4744, 0.8861, 0.4106], ["O", 0.3137, 0.4738, 0.7317], ["Al", 0.7779, 0.3046, 0.558], ["O", 0.4999, 0.8831, 0.8504], ["O", 0.0517, 0.157, 0.6641], ["O", 0.7618, 0.724, 0.4765], ["Si", 0.3766, 0.6611, 0.4824], ["O", 0.6043, 0.0078, 0.4494], ["Si", 0.9465, 0.2846, 0.7628], ["O", 0.624, 0.7298, 0.3956], ["O", 0.8252, 0.0639, 0.6141], ["Si", 0.7022, 0.0075, 0.5675], ["Al", 0.0134, 0.2329, 0.6089], ["Al", 0.3955, 0.819, 0.5801], ["O", 0.269, 0.6617, 0.6848], ["Si", 0.7986, 0.3238, 0.8488], ["O", 0.1218, 0.7368, 0.414], ["O", 0.9668, 0.3548, 0.5715], ["Al", 0.7088, 0.9138, 0.6538], ["Si", 0.163, 0.781, 0.2755], ["O", 0.83, 0.2118, 0.4064], ["O", 0.4218, 0.2595, 0.3696], ["O", 0.7544, 0.6284, 0.8065], ["O", 0.5765, 0.8767, 0.6009], ["O", 0.4904, 0.5198, 0.3376], ["O", 0.5897, 0.4812, 0.4272], ["O", 0.5504, 0.4735, 0.6808], ["Si", 0.2619, 0.5649, 0.6398], ["Al", 0.1506, 0.3183, 0.7068], ["O", 0.7909, 0.2858, 0.4911], ["O", 0.4905, 0.3727, 0.7794], ["Al", 0.1596, 0.3969, 0.3843], ["O", 0.7364, 0.3248, 0.635], ["Si", 0.2301, 0.5575, 0.2845], ["O", 0.3734, 0.972, 0.3979], ["O", 0.7948, 0.9448, 0.721], ["O", 0.4627, 0.6171, 0.8371], ["O", 0.4111, 0.5716, 0.6287], ["O", 0.1822, 0.2057, 0.4761], ["O", 0.3016, 0.846, 0.241], ["O", 0.8683, 0.5264, 0.4341], ["Si", 0.5797, 0.045, 0.8327], ["O", 0.7993, 0.5247, 0.72], ["O", 0.6109, 0.2425, 0.4296], ["Si", 0.8144, 0.5354, 0.7781], ["O", 0.0738, 0.9772, 0.7198], ["Al", 0.4186, 0.3992, 0.7287], ["Si", 0.6398, 0.0181, 0.3185], ["Si", 0.5383, 0.3777, 0.5596], ["O", 0.6034, 0.9614, 0.2614], ["Si", 0.457, 0.4149, 0.3818], ["O", 0.2336, 0.6321, 0.5896], ["O", 0.9158, 0.3027, 0.8199], ["Al", 0.1109, 0.5078, 0.5408], ["Al", 0.0912, 0.097, 0.4232], ["O", 0.0652, 0.5952, 0.5], ["O", 0.5445, 0.7956, 0.7633], ["Si", 0.4465, 0.7434, 0.8148], ["Si", 0.6272, 0.6461, 0.4427], ["O", 0.8314, 0.2374, 0.7204], ["O", 0.4255, 0.3644, 0.521], ["O", 0.1146, 0.2047, 0.5669], ["Al", 0.5446, 0.2526, 0.7767], ["O", 0.3232, 0.4112, 0.4145], ["O", 0.291, 0.6865, 0.7945], ["O", 0.6072, 0.5228, 0.592], ["O", 0.3967, 0.6827, 0.2904], ["Al", 0.437, 0.8104, 0.2391], ["O", 0.6781, 0.7677, 0.2879], ["Si", 0.6597, 0.9484, 0.7448], ["Al", 0.6748, 0.4079, 0.678], ["O", 0.1903, 0.8716, 0.3264], ["Al", 0.8866, 0.1079, 0.3811], ["Al", 0.5404, 0.7013, 0.3352], ["O", 0.7245, 0.7449, 0.8788], ["Al", 0.9559, 0.9996, 0.7553], ["O", 0.4888, 0.604, 0.4794], ["Si", 0.1367, 0.1077, 0.5279], ["O", 0.872, 0.4611, 0.8831], ["O", 0.7542, 0.9608, 0.5212], ["O", 0.6614, 0.1262, 0.5651], ["O", 0.2742, 0.2438, 0.705], ["O", 0.4817, 0.0932, 0.8054], ["O", 0.9195, 0.9136, 0.8112], ["Al", 0.2398, 0.5843, 0.743], ["O", 0.4708, 0.2414, 0.5971], ["Al", 0.6899, 0.186, 0.6813], ["O", 0.9705, 0.5916, 0.8001], ["O", 0.9025, 0.9995, 0.4279], ["Si", 0.7126, 0.1731, 0.4464], ["O", 0.1281, 0.6241, 0.2921], ["O", 0.6812, 0.1737, 0.8708], ["O", 0.1509, 0.9907, 0.4049], ["Si", 0.337, 0.0786, 0.5922], ["Al", 0.4941, 0.1545, 0.3781], ["Al", 0.5937, 0.5827, 0.8547], ["O", 0.1442, 0.3991, 0.6461], ["O", 0.6799, 0.7435, 0.6523], ["O", 0.5917, 0.1284, 0.3338], ["O", 0.226, 0.5151, 0.2263], ["Al", 0.6897, 0.868, 0.2321], ["O", 0.5409, 0.8746, 0.3522], ["O", 0.5834, 0.244, 0.7125], ["Si", 0.1987, 0.8848, 0.386], ["O", 0.073, 0.2116, 0.3822], ["O", 0.2617, 0.0758, 0.5409], ["O", 0.0753, 0.4272, 0.7402], ["O", 0.4117, 0.7838, 0.52], ["O", 0.7997, 0.056, 0.3259], ["Si", 0.1565, 0.0947, 0.6791], ["O", 0.5372, 0.7786, 0.1979], ["O", 0.0882, 0.4796, 0.4173], ["O", 0.3722, 0.9554, 0.5963], ["Si", 0.9973, 0.6161, 0.8613], ["O", 0.7239, 0.3681, 0.802], ["O", 0.2264, 0.0518, 0.6366], ["H", 0.138, 0.4723, 0.209], ["H", 0.7566, 0.7537, 0.2938], ["H", 0.9062, 0.0025, 0.189], ["H", 0.0146, 0.8433, 0.2381], ["H", 0.2876, 0.4687, 0.8572], ["H", 0.1655, 0.5714, 0.8789], ["H", 0.5853, 0.4236, 0.9136], ["H", 0.1359, 0.3398, 0.8624]]}, "definitions": "The barrier for holes is the channel's valence edge less the insulator's, and that for electrons is the insulator's conduction edge less the channel's. By our own rule, the glass's valence edge passes over one filled level for every 20 anions, which in oxides usually puts it 0.2 to 0.7 eV under the highest, and with nitrogen can put it further. Its conduction edge passes over up to as many empty levels that are spread over fewer than ten atoms.", "run_times": ["r²SCAN and HSE06 on the channel in our DFT code, 2 runs (3 to 12 atoms): 8 to 30 s each on 16 vCPUs (AMD EPYC, Intel Xeon).", "melt, quench and vibrations of the glass with PET-MAD, 6 runs (121 atoms): 1,973 to 2,787 s each on 4 vCPUs (AMD EPYC).", "r²SCAN relaxation of the glass in our DFT code, 6 runs (121 atoms): 88 to 274 s each on 16 vCPUs (AMD EPYC).", "levels of the glass in our DFT code, once with HSE06 and twice with dielectric-dependent PBE0, 6 runs (121 atoms): 221 to 248 s each on 16 vCPUs (AMD EPYC).", "melt and quench of the film with PET-MAD, 16 runs (144 atoms): 880 to 1,830 s each on 4 vCPUs (AMD EPYC, Intel Xeon).", "relaxation of the sheet on the film with PET-MAD and D3, 16 runs (180 atoms): 346 to 1,349 s each on 4 vCPUs (AMD EPYC, Intel Xeon).", "r²SCAN+rVV10 relaxation of the stack in our DFT code, 16 runs (180 atoms): 44 to 125 s each on 16 vCPUs (AMD EPYC, Intel Xeon)."]}